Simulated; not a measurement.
{"formula": "CaAg2RuF8", "space_group": "P2/m", "property": "refractive index and optical absorption", "method": {"name": "r²SCAN by independent particles, moved to HSE06's gap, without excitons, local fields, phonons or spin–orbit coupling", "program": "dft", "known_error": "We have no test on magnets, and in our tests on 54 other crystals with direct gaps over 1.2 eV, it missed the refractive index measured below the gap by 3% on average."}, "notes": ["The onsets share the error of HSE06's gap. In our one test on a magnet of a 4d or 5d metal HSE06's gap was about 2 eV wider than the measured one, and in 44 magnetic insulators of 3d metals it missed by 0.7 eV on average.", "The remaining notes are on the crystal's structure and ground state.", "r²SCAN can choose the wrong magnetic order, or give one to a crystal that really has none."], "caution": "Some of these results are doubtful; see the notes after them.", "values": {"refractive_index_at_long_wavelengths": 1.83, "electronic_permittivity": 3.36, "refractive_index_at_589_nm": 2.48, "refractive_index_at_589_nm_by_polarisation": {"at 33° from a": 1.8, "along b": 2.29, "at 37° from c": 3.15}, "birefringence_at_long_wavelengths": 0.318, "birefringence_at_589_nm": 1.351, "abbe_number": null, "onset_of_direct_absorption_at_1_per_μm_eV": 2.13, "onset_above_band_gap_eV": 0.02, "onset_of_direct_absorption_at_10_per_μm_eV": 2.2, "direct_absorption_at_589_nm_per_μm": 0, "efficiency_of_an_ideal_solar_cell_0.5_μm_thick_by_direct_absorption_percent": 19.3}, "structure": {"cell": {"a": 4.362, "b": 7.057, "c": 5.662, "beta": 94.44}, "sites": [["Ag", "2i", 0, 0.2517, 0], ["Ca", "1g", 0.5, 0, 0.5], ["Ru", "1h", 0.5, 0.5, 0.5], ["F", "2m", 0.0698, 0, 0.2659], ["F", "2n", 0.1357, 0.5, 0.2971], ["F", "4o", 0.3849, 0.2872, 0.6996]], "relaxed_in": "r²SCAN", "starting_structure": "a calculated one from the Alexandria database"}, "ground_state": {"method": "r²SCAN", "program": "dft", "energy_above_hull_meV_per_atom": 64, "magnetic_order": "antiferromagnetic"}, "notes_on_the_results": {"notes": ["Every transition is moved up by 1.31 eV, which makes the least direct gap 2.13 eV, as in HSE06. That is also its band gap, to within 0.02 eV.", "The transition across r²SCAN's least direct gap is forbidden or nearly so: its Kane energy 2|p|²/m is under 0.01 eV. No transition at that point up to 3.0 eV higher has a mean Kane energy of 1 eV. But absorption is strong just above that gap, so the transition across the least direct gap doesn't describe the edge.", "The polarisations' onsets lie close together: their spread, from where one reaches 1 per μm to where all do, is 0.07 eV.", "Up to 9 eV, the mean ε₂, smoothed by 0.1 eV, has 6 peaks, of which the lowest in energy and the most prominent are 4.5 at 2.3 eV, 1.5 at 4.4 eV, 1.2 at 5.2 eV and 1.2 at 6.9 eV.", "The mean index doesn't rise from 656 nm to 486, where it is 2.10 and 1.40, so it has no Abbe number.", "Sunlight (AM1.5G) offers 12.3 mA/cm² above the band gap of 2.11 eV, of which a film 500 nm thick on a mirror, with no reflection at its front, absorbs 11.6. With only the radiative loss of a perfect absorber with that gap, a film's efficiency would be 19.3%. That is as uncertain as the absorption near the edge.", "The shift exceeds the gap that it corrects, so the strength of the absorption near the edge is uncertain. Where that absorption is strong, the index is uncertain too, even at long wavelengths. In a magnet one shift for all transitions is crude, and those within an ion's own shell, which colour many such crystals, are missing.", "The remaining notes are on the crystal's structure and ground state.", "The crystal's relaxation moved far from the starting structure.", "Without a U, the gap in r²SCAN of a compound with moments on an open d shell can be several times too narrow.", "The ground state leaves out spin–orbit coupling, which is strong on Ru, and can change or remove the moments, and with them the order and any gap."]}, "run_times": {"this_property": ["HSE06 single point with band energies (24 atoms, 24 k-points, bands at 6 k-points, spin-polarised): 99 s on 16 vCPUs (AMD EPYC).", "r²SCAN single point with independent-particle optics (24 atoms, 120 k-points, 60-point k-mesh for the optics, 214 bands, k·p interpolation between the k-points, spin-polarised): 1.7 min on 16 vCPUs (AMD EPYC).", "r²SCAN single point with independent-particle optics (24 atoms, 120 k-points, 1 k-point for the optics, 52 empty bands, spin-polarised): 46 s on 16 vCPUs (AMD EPYC).", "Together these used 66 vCPU-minutes."]}}